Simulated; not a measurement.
{"formula": "Mg2AuGa3", "space_group": "Pmm2", "property": "optical response and colour of a metal", "method": {"name": "r²SCAN", "program": "dft", "known_error": "In our tests on 21 metals, its reflectance near 633 nm missed the measured one by 4 percentage points in the median, but by 19 to 28 in copper, TiN and AuAl₂, and in an earlier test by 38 in VN."}, "notes": ["The spectrum is that of independent particles, without local fields or spin–orbit coupling. The free electrons' damping isn't calculated, but taken as 0.1 eV. The transitions between bands are smeared by 0.1 eV, and their lifetimes, which would smooth peaks and dips, are left out.", "A reflectance is a flat surface's at normal incidence, and the colour is that of its mirror reflection in daylight. They and ε are means over polarisations. The film is free-standing and has that mean ε, and the sunlight is AM1.5G. The sphere is far smaller than the wavelength, and a value for a range is a mean over photon energy.", "The lowest plasmon is taken as the first energy at which ε₁ rises through zero with an ε₂ under 2, or under 5 if that zero is sharp. The strongest peak of energy loss can lie far higher. Over 8 eV ε₁ often grazes zero, so the plasmon can be many eV wide, and another zero could have counted. Its energy hasn't been tested against measurement."], "structure": {"cell": {"a": 3.31, "b": 4.424, "c": 7.48}, "sites": [["Mg", "1a", 0, 0, 0], ["Mg", "1b", 0, 0.5, 0.4667], ["Au", "1c", 0.5, 0, 0.3172], ["Ga", "1c", 0.5, 0, 0.6567], ["Ga", "1d", 0.5, 0.5, 0.1438], ["Ga", "1d", 0.5, 0.5, 0.8123]], "relaxed_in": "r²SCAN", "starting_structure": "a calculated one from the Alexandria database"}, "values": {"unscreened_plasma_energy_of_free_electrons_eV": 7.4, "least_unscreened_plasma_energy_over_polarisations_eV": 5.35, "polarisation_of_plasmon_and_onset": "along a", "lowest_plasmon_eV": 12.17, "interband_onset_eV": null, "reflectance_percent": {"450 nm": 72, "550 nm": 76, "633 nm": 75, "650 nm": 75}, "permittivity_at_633_nm": {"ε1": -4.6, "ε2": 29}, "interband_ε2": {"0.5 eV": 44, "0.75 eV": 25, "1 eV": 29, "1.25 eV": 26, "1.5 eV": 17, "2 eV": 29, "3 eV": 14, "5 eV": 3.6}, "plasmonic_quality_−ε1/ε2_at_633_nm": 0.16, "colour_CIELAB": {"L*": 90, "a*": -1, "b*": 3, "C*": 3}, "sunlight_absorbed_by_an_opaque_piece_percent": 24, "daylight_through_a_10_nm_film_percent": 12, "width_of_hyperbolic_range_eV": 0.0, "absorption_of_a_small_sphere_in_water_um2_per_um3": {"400 to 700 nm": 12, "700 to 1350 nm": 2.5}, "mean_interband_ε2_from_800_to_2500_nm": 27}, "ground_state": {"method": "r²SCAN", "program": "dft", "energy_above_hull_meV_per_atom": 46, "magnetic_order": "none"}, "notes_on_the_results": {"notes": ["The free electrons' plasma energy is 7.40 eV (9.6 along a, 6.6 along b and 5.4 along c). The plasmon is given for light polarised along a, where the crystal conducts best. With the transitions between bands, the lowest plasmon lies at 12.17 eV, where that polarisation's ε₁ rises through zero and ε₂, with the free electrons' part, is 0.79.", "Up to 8 eV, the mean ε₂ of the transitions between bands has a local peak of 32 at 2.2 eV. For light polarised along a, the ε₂ of the transitions between bands is already over 1 at 0.3 eV, the lowest energy that is looked at, so no onset is given. A clear window, in which it stays under 1 just above the plasmon, is looked for only where the plasmon lies under 5 eV.", "At 633 nm, by axis, ε is −19 + 3.0i along a, −7.7 + 38i along b and 13 + 47i along c. Depending on the polarisation, it reflects 94% along a, 67% along b and 63% along c, a contrast of 30 points by the unrounded values.", "The absorption of a small sphere of it in water has no strong, clear peak between 0.5 and 5 eV, but rises to 101 μm² per μm³ by 5 eV. The sphere's plasmon needs ε₁ near −3.5 and a small ε₂.", "From 1.26 eV to 2.18 eV, ε₁ is negative for one polarisation and positive for another, and that is the widest of several such stretches. But to count as hyperbolic it has to be larger in size than ε₂ in both, and no such range is 0.05 eV wide. Within that stretch it comes nearest at 1.60 eV, where ε is −33 + 4.0i along a, −4.3 + 30i along b and 23 + 30i along c."]}, "run_times": {"this_property": ["r²SCAN single point with independent-particle optics (6 atoms, 504 k-points, 252-point k-mesh for the optics, 75 bands, k·p interpolation between the k-points): 90 s on 4 vCPUs (AMD EPYC)."]}}